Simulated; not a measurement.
{"formula": "HC(NH2)2SnI3", "space_group": "Amm2", "property": "Bader charges", "method": {"name": "r²SCAN, with Bader's analysis of the density", "program": "our DFT code", "known_error": "In our tests on over 100 crystals, our DFT code's and VASP's mean charges of an element differed by 0.01 e in the median, and by about 0.3 e at most, in perchlorates, where our DFT code's match a calculation with all the electrons."}, "notes": ["Sites are numbered by element in the order of the structure's list, and are given only where an element's atoms differ by 0.05 e or more.", "A Bader charge is not an oxidation state: in a salt it's usually smaller, and in an alloy it also counts how the atoms share the space.", "Our own script averages the atoms' charges, and gives any maximum of the density on a bond between two like atoms of a non-metal or metalloid to those atoms.", "The values leave out spin–orbit coupling.", "The remaining notes are on the crystal's structure and ground state.", "With spin–orbit coupling a gap in r²SCAN is usually too narrow, so it needn't be nearer the real one than the gap without."], "values": {"mean_charges_e": {"Sn": 0.97, "C": 1.37, "N": -1.31, "H": 0.41, "I": -0.59}, "charges_of_unlike_sites_e": {"H1": 0.16, "H2": 0.47, "H3": 0.47}, "mean_basin_volumes_Å3": {"Sn": 26.0, "C": 7.9, "N": 17.5, "H": 4.4, "I": 53.2}}, "structure": {"cell": {"a": 6.483, "b": 8.69, "c": 9.141}, "sites": [["Sn", "2a", 0, 0, 0], ["C", "2b", 0.5, 0, 0.475], ["N", "4c", 0.3226, 0, 0.5421], ["H", "2b", 0.5, 0, 0.3562], ["H", "4c", 0.1925, 0, 0.4817], ["H", "4c", 0.3104, 0, 0.6525], ["I", "2b", 0.5, 0, -0.015], ["I", "4d", 0, 0.2431, 0.2781]], "relaxed_in": "r²SCAN", "starting_structure": "a calculated one from the Materials Project"}, "ground_state": {"method": "r²SCAN", "program": "our DFT code", "energy_above_hull_meV_per_atom": 58, "magnetic_order": "none"}, "notes_on_the_results": {"notes": ["The basins leave out 3% of the cell, where the density is under 0.001 electrons per bohr³.", "The remaining notes are on the crystal's structure and ground state.", "At its size, the gap in r²SCAN is typically 20 to 40% too narrow, by our tests, and can be under half the real one."]}, "run_times": {"this_property": ["Our DFT code, r²SCAN single point with Bader charges (12 atoms, 144 k-points): 21 s on 4 vCPUs (AMD EPYC)."]}}